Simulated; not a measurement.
{"formula": "LaY2As3", "space_group": "P-3m1", "property": "orbital make-up of the electronic states", "method": {"name": "r²SCAN+rVV10, with Löwdin's projections of the states", "program": "our DFT code", "known_error": "In our tests on 61 crystals, our DFT code and VASP agreed within 0.05 eV on a centre and 1 point on a share nine times in ten, but another choice of orbitals often changes a share by 10 to 60% of itself, and typically moves a centre by 0.1 eV, or by 0.3 for an early metal's d and 0.7 for a metal's p."}, "notes": ["Our DFT code projects the states on free atoms' orbitals, made orthogonal by Löwdin's method, and our own script averages over energy, so counts and shares are approximate.", "A shell's centre is the mean energy of the middle 80% of its filled states, over all its element's atoms, and its marks are the means around their 10% and 90% points. Its count includes its share of the bonds, so a formally empty shell has one too.", "Energies are from the Fermi level, and states are counted down to −12 eV, or −17 for La 5d, Y 4d, As 4s and As 4p. A shell may have gaps between its marks, so its centre is a mean and needn't be a level. Weight in a distant band can pull a mark far out, and the centre too.", "Densities of states are of both spins, and are converged to about 5%, except beside narrow peaks and in dips. Those at the Fermi level are averaged over about 0.1 eV, so beside a steep edge they take in its tail.", "The rest of the states lies in shells that aren't named, such as most elements' outer s, or in no orbital, as between the atoms. Most metals' empty p shells aren't projected on, so their neighbours' counts and shares take in part of that weight.", "The d shells of La and Y are wide enough to take in part of the neighbours' states, so their weight in the filled states and at the Fermi level can be too high.", "The f shell of La is empty in the free atom, so its count is mixed in from other states, and its weight in the filled states and at the Fermi level depends much on the projection."], "structure": {"cell": {"a": 4.193, "c": 10.272}, "sites": [["La", "1a", 0, 0, 0], ["Y", "2d", "1/3", "2/3", 0.3397], ["As", "1b", 0, 0, 0.5], ["As", "2d", "1/3", "2/3", 0.8212]], "relaxed_in": "r²SCAN+rVV10", "starting_structure": "a calculated one from the Open Quantum Materials Database"}, "values": {"filled_shells": {"La 5d": {"electrons_per_atom": 2.0, "centre_eV": null, "lower_mark_eV": null, "upper_mark_eV": -1.1}, "La 4f": {"electrons_per_atom": 0.2, "centre_eV": -1.44, "lower_mark_eV": -4.5, "upper_mark_eV": -0.6}, "Y 4d": {"electrons_per_atom": 1.9, "centre_eV": null, "lower_mark_eV": null, "upper_mark_eV": -1.1}, "As 4s": {"electrons_per_atom": 1.5, "centre_eV": -10.05, "lower_mark_eV": -10.5, "upper_mark_eV": -9.5}, "As 4p": {"electrons_per_atom": 4.0, "centre_eV": -2.02, "lower_mark_eV": -3.3, "upper_mark_eV": -1.0}}, "states_at_the_fermi_level_per_eV_per_atom": 0.071, "mean_states_per_eV_per_atom_in_ranges_from_the_fermi_level": {"−1.5 to 0 eV": 0.51, "−0.3 to 0 eV": 0.066, "0 to 0.3 eV": 0.064, "0 to 1.5 eV": 0.19}, "shares_at_the_fermi_level_percent": {"As 4p": 46, "Y 4d": 29, "La 5d": 18, "La 4f": 5, "the rest": 2}, "states_at_the_fermi_level_per_eV_per_atom_of_its_element": {"La 5d": 0.078, "La 4f": 0.02, "Y 4d": 0.063, "As 4s": 0.0, "As 4p": 0.065}}, "ground_state": {"method": "r²SCAN+rVV10", "program": "our DFT code", "energy_above_hull_meV_per_atom": 13, "magnetic_order": "none"}, "notes_on_the_results": {"notes": ["Part of La 5d lies far down, among the s bands, which pull its lower mark down to −9.1 eV, and can pull its centre too, which comes out at −2.65 eV, so neither is given as a value.", "Part of Y 4d lies far down, among the s bands, which pull its lower mark down to −8.8 eV, and can pull its centre too, which comes out at −2.59 eV, so neither is given as a value.", "Within 1.5 eV of the Fermi level the density of states, per eV and atom and averaged over about 0.1 eV, is highest (1.37) at the lower end of that range. Within 1.5 eV of the Fermi level it is lowest (0.058) at −0.05 eV."]}, "run_times": {"this_property": ["Our DFT code, r²SCAN+rVV10 single point with density of states (6 atoms, 400 k-points, 2,268-point k-mesh for the density of states): 15 s on 16 vCPUs (AMD EPYC)."]}}